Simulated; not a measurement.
{"what": "Decomposition of Al(C2H5)3 in the gas", "formula": "AlC6H15", "about": "The first step by which one uncharged molecule falls into two, in the gas, which competes with atomic layer deposition. Routes of several steps, chains of radicals, reactions between molecules and those on surfaces weren't searched, and any of them can be far faster. The molecule is a precursor, a co-reactant or a possible by-product of a cycle that deposits a conductor, and may never have been made. Formulas show which atoms are joined, and no multiple bonds.", "method": {"program": "The DFT code, in Gaussian basis sets, with all electrons and scalar relativity (X2C), but for the values that are marked as in plane waves.", "search": "The learned potential OrbMol-v2 searched each species' shapes, conformers and spins. It also ranked the breaking of every bond outside a ring, and the usual eliminations, in which an atom or group moves through a ring of up to six to another that then leaves. It sought the saddles of up to six with low products. DFT followed the loss of each ligand from a metal, and what the potential found likeliest of the rest. Retro-ene steps, those that break two bonds of a ring, and most within one alkyl group weren't searched.", "structures": "The lowest few forms of each low spin, and the saddles, were relaxed in PBE0-D3(BJ), which also gave the harmonic vibrations. That used x2c-TZVPPall on C and H, and the energies' basis on other atoms.", "energies": "Single points on those structures, each with a search for lower electronic states, in x2c-TZVPPall (quadruple zeta from K on) with added diffuse functions, and with no counterpoise correction. Open shells are unrestricted, and so is a singlet where that lowers it. Each species has the spin that is lowest in ωB97M-V, which is the main method, and a saddle has the molecule's. ωB97M(2) is a double hybrid, which can fail badly for a partly filled d shell.", "CCSD(T)": "On restricted Hartree–Fock orbitals, in x2c-TZVPPall, plus MP2's change on going to x2c-QZVPPall with added diffuse functions. Hf to Hg instead have cc-pwCVTZ-PP and cc-pwCVQZ-PP, with core potentials. The valence is correlated, with any shells just under it. It isn't extrapolated to a complete basis.", "plane_waves": "Four functionals that are used on metals' surfaces are shown for comparison, and enter no rate. They are PAW single points on the same structures and spins, with 10 Å or more between periodic images, and cutoffs centred on 510 or 570 eV. RPBE has no dispersion, and optB88-vdW is close kin to rev-vdW-DF2, so their agreement shows little.", "thermal_terms": "An ideal gas of rigid rotors with unscaled harmonic vibrations, in one conformer. The entropy of modes under about 100 cm⁻¹ is damped by Grimme's formula. All the methods share these terms, and the spin–orbit shift.", "charges_and_bond_orders": "Intrinsic charges come from the DFT code's own form of intrinsic atomic orbitals, and bond orders are Wiberg–Mayer indices in similar orbitals.", "rates": "A channel with a saddle has transition-state theory's rate, with no tunnelling. One without is a rough ceiling, as no path was calculated: the equilibrium constant, times the rate at which its products would rejoin at every collision of hard spheres 5 Å across. That ceiling and kT/h cap every channel. A barrier to rejoining, a change of spin or the need to line up can make the real rate lower by powers of ten. Each is then slowed to 100 Pa of N2 by Lindemann and Hinshelwood's formula, with strong collisions and harmonic states. They're forward rates alone, and an error of 10 kJ/mol changes one 8-fold at 300 °C. The shared entropies' error can be tenfold too, and isn't in the spread."}, "check_against_measurements": "A check on 9 measured activation energies (of β-hydride elimination from alkyls of B, Al and Ga, and of the decay of SiH4, Si2H6 and GeH4) missed its marks, as only 5 gave a saddle in PBE0. With ωB97M-V added for such saddles, 9 of the same cases give one, and ωB97M-V is off by a mean of 10 kJ/mol (6.3%), and most on Si2H6, whose saddle lies under its products. Its changes between like molecules are 83% off, and too few are clear for a verdict. On 36 measured main-group bond enthalpies (nearly all to H, halogens or alkyls, and none of them to Ga or In), ωB97M-V is off by a mean of 10 kJ/mol (3.1%), and passes the marks that were set beforehand. On 19 measured enthalpies of splitting dimers (halides of Li, Na, K, Al, Ga, In, Sn and Fe, and Al2Me6), ωB97M-V is off by a mean of 5 kJ/mol (3.1%), and passes the marks that were set beforehand. Its cases on iron's chlorides hadn't all given a value. Against 5 measured rates of silanes' and aluminium alkyls' eliminations at high pressure, the rates were off by a mean factor of 18.1 in ωB97M-V, 19.8 in PBE0-D3(BJ) and 86.0 in r²SCAN-D4. As free-energy barriers, in ωB97M-V, 8 differences between them of over 0.2 eV (0.68 on average) were 29% off, and 100% had the right sign. So ωB97M-V missed our pass mark (tenfold, with differences under 50% off and 85% right in sign). No transition metal's rate was checked, nor the slowing at low pressure.", "searched": {"starts_of_the_molecule": 36, "channels_ranked_by_the_learned_potential": 8, "saddles_sought": 4, "saddles_that_it_found": 3}, "channels": [{"reaction": "Al(C2H5)3 → AlH(C2H5)2 + C2H4", "how": "H moves from C to Al through a ring of 4 atoms, and the bond between that Al and C breaks", "products_less_the_molecule": {"enthalpy_at_298_K_kJ_per_mol": {"ωB97M-V": 120.7, "PBE0-D3(BJ)": 134.3, "r²SCAN-D4": 127.0, "ωB97M(2)": 120.1, "CCSD(T)": 115.4}, "agreement": "They agree on its sign, and span 19 kJ/mol, or 16% of ωB97M-V's.", "the_same_in_plane_waves": {"rev-vdW-DF2": 112.9, "r²SCAN+rVV10": 128.5, "optB88-vdW": 110.9, "RPBE": 96.6}, "PBE0-D3(BJ)_entropy_at_298_K_and_1_bar_J_per_mol_K": 158}, "saddle": {"notes": "It's the lowest of 32 tries with the learned potential, refined in PBE0-D3(BJ). Only the potential's own saddle, which lies close by, was followed downhill to both sides.", "over_the_molecule": {"enthalpy_at_298_K_kJ_per_mol": {"ωB97M-V": 123.7, "PBE0-D3(BJ)": 117.6, "r²SCAN-D4": 105.7, "ωB97M(2)": 128.4, "CCSD(T)": 126.0}, "agreement": "They agree on its sign, and span 23 kJ/mol, or 18% of ωB97M-V's.", "the_same_in_plane_waves": {"rev-vdW-DF2": 100.7, "r²SCAN+rVV10": 104.9, "optB88-vdW": 100.6, "RPBE": 113.1}, "PBE0-D3(BJ)_entropy_at_298_K_and_1_bar_J_per_mol_K": -20}, "in_PBE0-D3(BJ)": {"imaginary_wavenumber_cm⁻¹": 615, "breaking": [{"bond": "C–H", "length_Å": 1.76, "PBE0_order": 0.27}, {"bond": "Al–C", "length_Å": 2.155, "PBE0_order": 0.42}], "forming": [{"bond": "Al–H", "length_Å": 1.671, "PBE0_order": 0.55}], "atoms_Å": "Al 0.000 0.000 0.000; C -1.270 -1.276 0.806; H -1.011 -1.384 1.866; H -2.272 -0.833 0.796; C -1.298 -2.651 0.142; H -0.318 -3.132 0.175; H -2.008 -3.332 0.622; H -1.588 -2.588 -0.911; C 0.417 1.852 0.534; H -0.505 2.444 0.510; H 0.724 1.838 1.586; C 1.496 2.530 -0.307; H 2.440 1.981 -0.266; H 1.210 2.593 -1.361; H 1.703 3.552 0.023; C -0.389 0.025 -2.120; H -0.421 1.074 -2.387; H -1.297 -0.551 -2.246; C 0.834 -0.627 -2.033; H 1.756 -0.102 -2.251; H 0.892 -1.705 -2.111; H 1.418 -0.797 -0.382"}}, "forward_rate_at_300_°C": {"log10_per_s_in_100_Pa_of_N2": {"ωB97M-V": 1.0, "PBE0-D3(BJ)": 1.6, "r²SCAN-D4": 2.6, "ωB97M(2)": 0.6, "CCSD(T)": 0.8}, "in_ωB97M-V": {"at_high_pressure": {"log10_per_s": 1.0, "Arrhenius_energy_kJ_per_mol": 132, "log10_of_the_prefactor_per_s": 13.0}, "log10_of_the_share_of_10_Pa_of_this_reactant_that_this_step_alone_would_split_at_equilibrium": 0.0}}}, {"reaction": "Al(C2H5)3 → Al(C2H5)2 + C2H5", "how": "a ligand leaves the metal", "products_less_the_molecule": {"enthalpy_at_298_K_kJ_per_mol": {"ωB97M-V": 329.0, "PBE0-D3(BJ)": 302.3, "r²SCAN-D4": 290.0, "ωB97M(2)": 325.6, "CCSD(T)": 320.1}, "agreement": "They agree on its sign, and span 39 kJ/mol, or 12% of ωB97M-V's.", "the_same_in_plane_waves": {"rev-vdW-DF2": 297.7, "r²SCAN+rVV10": 290.9, "optB88-vdW": 297.9, "RPBE": 268.5}, "PBE0-D3(BJ)_entropy_at_298_K_and_1_bar_J_per_mol_K": 187}, "ceiling_on_the_forward_rate_at_300_°C": {"log10_per_s_in_100_Pa_of_N2": {"ωB97M-V": -10.1, "PBE0-D3(BJ)": -7.7, "r²SCAN-D4": -6.6, "ωB97M(2)": -9.8, "CCSD(T)": -9.3}, "in_ωB97M-V": {"at_high_pressure": {"log10_per_s": -10.1, "Arrhenius_energy_kJ_per_mol": 330, "log10_of_the_prefactor_per_s": 19.9}, "log10_of_the_share_of_10_Pa_of_this_reactant_that_this_step_alone_would_split_at_equilibrium": -8.0}}}, {"reaction": "Al(C2H5)3 → Al(C2H5)2(CH2) + CH3", "how": "a covalent bond breaks", "products_less_the_molecule": {"enthalpy_at_298_K_kJ_per_mol": {"ωB97M-V": 343.2, "PBE0-D3(BJ)": 336.5, "r²SCAN-D4": 309.0, "ωB97M(2)": 346.5, "CCSD(T)": 336.1}, "agreement": "They agree on its sign, and span 38 kJ/mol, or 11% of ωB97M-V's.", "the_same_in_plane_waves": {"rev-vdW-DF2": 339.4, "r²SCAN+rVV10": 310.5, "optB88-vdW": 330.4, "RPBE": 307.3}, "PBE0-D3(BJ)_entropy_at_298_K_and_1_bar_J_per_mol_K": 167}, "ceiling_on_the_forward_rate_at_300_°C": {"log10_per_s_in_100_Pa_of_N2": {"ωB97M-V": -12.2, "PBE0-D3(BJ)": -11.6, "r²SCAN-D4": -9.1, "ωB97M(2)": -12.5, "CCSD(T)": -11.5}, "in_ωB97M-V": {"at_high_pressure": {"log10_per_s": -12.2, "Arrhenius_energy_kJ_per_mol": 348, "log10_of_the_prefactor_per_s": 19.5}, "log10_of_the_share_of_10_Pa_of_this_reactant_that_this_step_alone_would_split_at_equilibrium": -9.1}}}, {"reaction": "Al(C2H5)3 → Al(C2H5) + CH3CH2CH2CH3", "how": "an elimination", "products_less_the_molecule": {"enthalpy_at_298_K_kJ_per_mol": {"ωB97M-V": 117.8, "PBE0-D3(BJ)": 122.7, "r²SCAN-D4": 138.6, "ωB97M(2)": 114.4, "CCSD(T)": 113.9}, "agreement": "They agree on its sign, and span 25 kJ/mol, or 21% of ωB97M-V's.", "the_same_in_plane_waves": {"rev-vdW-DF2": 107.7, "r²SCAN+rVV10": 138.9, "optB88-vdW": 113.4, "RPBE": 101.0}, "PBE0-D3(BJ)_entropy_at_298_K_and_1_bar_J_per_mol_K": 151}, "saddle": "In 48 tries the learned potential found no saddle that joins these, which doesn't show that there is none. It has no rate."}], "oligomers": {"Al2(C2H5)6 → 2 Al(C2H5)3": {"enthalpy_at_298_K_kJ_per_mol": {"ωB97M-V": 95.9, "PBE0-D3(BJ)": 103.4, "r²SCAN-D4": 101.7, "ωB97M(2)": 87.9, "CCSD(T)": 91.8}, "agreement": "They agree on its sign, and span 15 kJ/mol, or 16% of ωB97M-V's.", "the_same_in_plane_waves": {"rev-vdW-DF2": 80.9, "r²SCAN+rVV10": 103.8, "optB88-vdW": 85.5, "RPBE": 5.3}, "PBE0-D3(BJ)_entropy_at_298_K_and_1_bar_J_per_mol_K": 221}, "log10_of_the_share_of_formula_units_that_are_single_in_10_Pa": {"100 °C": {"ωB97M-V": 0.0, "PBE0-D3(BJ)": -0.1, "r²SCAN-D4": 0.0, "ωB97M(2)": 0.0, "CCSD(T)": 0.0}, "200 °C": {"ωB97M-V": 0.0, "PBE0-D3(BJ)": 0.0, "r²SCAN-D4": 0.0, "ωB97M(2)": 0.0, "CCSD(T)": 0.0}, "300 °C": {"ωB97M-V": 0.0, "PBE0-D3(BJ)": 0.0, "r²SCAN-D4": 0.0, "ωB97M(2)": 0.0, "CCSD(T)": 0.0}, "400 °C": {"ωB97M-V": 0.0, "PBE0-D3(BJ)": 0.0, "r²SCAN-D4": 0.0, "ωB97M(2)": 0.0, "CCSD(T)": 0.0}}}, "these_channels_together": {"conditions": "10 Pa of the vapour in 100 Pa of N2. In ωB97M-V at 300 °C the fastest is Al(C2H5)3 → AlH(C2H5)2 + C2H4, which has the rate of its saddle. Each channel is weighted by the share of the formula units that are in its reactant.", "fastest_of_them_at_300_°C": "the same in every method", "log10_of_the_forward_rate_per_s": {"100 °C": {"ωB97M-V": -5.4, "PBE0-D3(BJ)": -4.6, "r²SCAN-D4": -2.9, "ωB97M(2)": -6.0, "CCSD(T)": -5.7}, "200 °C": {"ωB97M-V": -1.5, "PBE0-D3(BJ)": -0.8, "r²SCAN-D4": 0.5, "ωB97M(2)": -2.0, "CCSD(T)": -1.8}, "300 °C": {"ωB97M-V": 1.0, "PBE0-D3(BJ)": 1.6, "r²SCAN-D4": 2.6, "ωB97M(2)": 0.6, "CCSD(T)": 0.8}, "400 °C": {"ωB97M-V": 2.8, "PBE0-D3(BJ)": 3.3, "r²SCAN-D4": 4.2, "ωB97M(2)": 2.4, "CCSD(T)": 2.6}}, "spread_across_methods_in_powers_of_ten": {"100 °C": 3.1, "200 °C": 2.5, "300 °C": 2.1, "400 °C": 1.8}, "°C_at_which_the_forward_rate_reaches_0.01_per_s": {"ωB97M-V": 185, "PBE0-D3(BJ)": 165, "r²SCAN-D4": 120, "ωB97M(2)": 200, "CCSD(T)": 195}, "°C_at_which_Al(C2H5)3 → AlH(C2H5)2 + C2H4_alone_would_split_1%_of_10_Pa_of_its_reactant_at_equilibrium": {"ωB97M-V": 110, "PBE0-D3(BJ)": 155, "r²SCAN-D4": 130, "ωB97M(2)": 110, "CCSD(T)": 95}}, "species": [{"species": "Al(C2H5)3", "spin_in_ωB97M-V": "singlet", "in_PBE0-D3(BJ)": {"ligands": [{"ligand": "C2H5", "count": 3, "distances_Å": {"Al–C": [1.967]}, "summed_bond_order": 0.82, "intrinsic_charge_e": -0.37}], "centre's_charge_e": {"intrinsic": 1.12, "Bader": 2.27}, "dipole_moment_D": 0.0, "highest_filled_level_eV": -6.91, "orbital_gap_eV": 6.45, "zero_point_energy_kJ_per_mol": 506.6, "entropy_at_298_K_J_per_mol_K": 437, "atoms_Å": "Al 0.000 0.000 0.000; C -1.241 -1.074 1.084; H -0.782 -1.230 2.069; H -2.118 -0.449 1.298; C -1.682 -2.411 0.491; H -0.831 -3.074 0.314; H -2.378 -2.950 1.140; H -2.179 -2.280 -0.474; C 0.685 1.709 0.693; H 1.782 1.675 0.648; H 0.416 2.491 -0.030; C 0.227 2.108 2.094; H -0.861 2.192 2.155; H 0.523 1.367 2.841; H 0.642 3.069 2.413; C 0.540 -0.625 -1.785; H -0.374 -0.753 -2.380; H 0.932 -1.646 -1.683; C 1.540 0.250 -2.540; H 1.155 1.261 -2.693; H 1.787 -0.152 -3.527; H 2.479 0.354 -1.992"}}, {"species": "Al2(C2H5)6", "spin_in_ωB97M-V": "singlet", "in_PBE0-D3(BJ)": {"ligands": [{"ligand": "C2H5, bridging", "count": 2, "distances_Å": {"Al–C": [2.137, 2.164]}, "summed_bond_order": 0.86, "intrinsic_charge_e": -0.27}, {"ligand": "C2H5", "count": 4, "distances_Å": {"Al–C": [1.975]}, "summed_bond_order": 0.8, "intrinsic_charge_e": -0.37}], "distances_from_the_first_centre_to_the_others_Å": [2.538], "first_centre's_charge_e": {"intrinsic": 1.01, "Bader": 2.32}, "atoms_Å": "Al 0.000 0.000 0.000; C 1.718 -0.144 1.308; H 2.805 -0.179 1.133; H 1.478 -1.198 1.089; C 1.448 0.136 2.787; H 1.937 -0.597 3.434; H 0.381 0.109 3.009; H 1.810 1.122 3.078; C 0.314 -1.126 -1.592; H 0.794 -0.529 -2.375; H -0.671 -1.390 -1.998; C 1.123 -2.403 -1.365; H 0.675 -3.041 -0.597; H 2.142 -2.179 -1.035; H 1.212 -3.012 -2.269; C -1.573 -0.349 1.129; H -2.463 -0.130 0.524; H -1.636 0.327 1.987; C -1.630 -1.803 1.603; H -2.538 -2.024 2.171; H -1.600 -2.501 0.762; H -0.784 -2.051 2.251; Al 1.953 1.616 0.119; C -0.038 2.050 -0.609; H 0.603 2.682 -1.246; H -0.673 1.608 -1.394; C -0.891 2.947 0.290; H -1.644 2.370 0.829; H -0.282 3.455 1.038; H -1.415 3.715 -0.284; C 3.117 1.186 -1.418; H 3.096 0.107 -1.606; H 4.149 1.402 -1.110; C 2.812 1.931 -2.717; H 1.819 1.679 -3.099; H 3.525 1.698 -3.513; H 2.833 3.016 -2.581; C 2.436 3.108 1.305; H 1.711 3.260 2.111; H 3.372 2.835 1.808; C 2.640 4.414 0.533; H 2.980 5.233 1.173; H 1.714 4.750 0.055; H 3.382 4.300 -0.261"}}, {"species": "Al(C2H5)2", "spin_in_ωB97M-V": "doublet", "in_PBE0-D3(BJ)": {"ligands": [{"ligand": "C2H5", "count": 2, "distances_Å": {"Al–C": [1.981]}, "summed_bond_order": 0.86, "intrinsic_charge_e": -0.36}], "centre's_charge_e": {"intrinsic": 0.71, "Bader": 1.47}, "atoms_Å": "Al 0.000 0.000 0.000; C 1.176 1.447 0.671; H 2.189 1.183 0.339; H 0.911 2.339 0.087; C 1.164 1.760 2.163; H 0.169 2.054 2.503; H 1.455 0.891 2.758; H 1.848 2.573 2.421; C 0.078 -0.364 -1.945; H 1.137 -0.551 -2.169; H -0.147 0.595 -2.431; C -0.795 -1.474 -2.522; H -0.562 -2.441 -2.072; H -0.671 -1.580 -3.603; H -1.855 -1.288 -2.334"}}, {"species": "C2H5", "spin_in_ωB97M-V": "doublet", "in_PBE0-D3(BJ)": {"bond_lengths_Å": {"C–H": [1.08, 1.09, 1.1], "C–C": [1.48]}, "atoms_Å": "C 0.000 0.000 0.000; H -0.534 0.409 0.847; H -0.582 -0.301 -0.861; C 1.445 -0.302 0.085; H 1.968 0.394 0.744; H 1.925 -0.270 -0.895; H 1.629 -1.309 0.488"}}, {"species": "Al(C2H5)2(CH2)", "spin_in_ωB97M-V": "doublet", "in_PBE0-D3(BJ)": {"ligands": [{"ligand": "CH2", "count": 1, "distances_Å": {"Al–C": [1.934]}, "summed_bond_order": 0.96, "intrinsic_charge_e": -0.34}, {"ligand": "C2H5", "count": 2, "distances_Å": {"Al–C": [1.964]}, "summed_bond_order": 0.82, "intrinsic_charge_e": -0.38}], "centre's_charge_e": {"intrinsic": 1.09, "Bader": 2.29}, "atoms_Å": "Al 0.000 0.000 0.000; C -1.368 -0.857 1.065; H -1.647 -0.547 2.070; H -1.957 -1.711 0.736; C 0.981 1.531 0.743; H 2.053 1.299 0.693; H 0.858 2.377 0.055; C 0.601 1.951 2.162; H -0.453 2.230 2.231; H 0.756 1.139 2.877; H 1.184 2.806 2.516; C 0.381 -0.675 -1.805; H 1.460 -0.855 -1.880; H 0.197 0.144 -2.513; C -0.393 -1.921 -2.235; H -0.192 -2.767 -1.573; H -0.140 -2.240 -3.250; H -1.472 -1.753 -2.210"}}, {"species": "CH3", "spin_in_ωB97M-V": "doublet", "in_PBE0-D3(BJ)": {"bond_lengths_Å": {"C–H": [1.08]}, "atoms_Å": "C 0.000 0.000 0.000; H 0.208 0.568 0.894; H -0.318 -1.029 0.076; H 0.110 0.460 -0.970"}}, {"species": "AlH(C2H5)2", "spin_in_ωB97M-V": "singlet", "in_PBE0-D3(BJ)": {"ligands": [{"ligand": "C2H5", "count": 2, "distances_Å": {"Al–C": [1.962]}, "summed_bond_order": 0.83, "intrinsic_charge_e": -0.37}, {"ligand": "H", "count": 1, "distances_Å": {"Al–H": [1.596]}, "summed_bond_order": 0.91, "intrinsic_charge_e": -0.24}], "centre's_charge_e": {"intrinsic": 0.98, "Bader": 2.25}, "atoms_Å": "Al 0.000 0.000 0.000; C 1.180 1.562 0.128; H 1.445 1.683 1.187; H 0.586 2.456 -0.100; C 2.443 1.531 -0.732; H 2.205 1.461 -1.796; H 3.071 0.668 -0.496; H 3.060 2.424 -0.599; C 0.483 -1.543 -1.112; H 0.727 -1.170 -2.115; H 1.440 -1.930 -0.735; C -0.543 -2.670 -1.199; H -0.199 -3.500 -1.823; H -1.489 -2.321 -1.620; H -0.775 -3.081 -0.214; H -1.364 -0.014 0.828"}}, {"species": "C2H4", "spin_in_ωB97M-V": "singlet", "in_PBE0-D3(BJ)": {"bond_lengths_Å": {"C–H": [1.08], "C–C": [1.32]}, "atoms_Å": "C 0.000 0.000 0.000; H 0.339 -0.491 0.905; H 0.673 0.726 -0.442; C -1.177 -0.274 -0.539; H -1.516 0.216 -1.444; H -1.849 -1.000 -0.097"}}, {"species": "Al(C2H5)", "spin_in_ωB97M-V": "singlet", "in_PBE0-D3(BJ)": {"ligands": [{"ligand": "C2H5", "count": 1, "distances_Å": {"Al–C": [1.998]}, "summed_bond_order": 0.84, "intrinsic_charge_e": -0.42}], "centre's_charge_e": {"intrinsic": 0.42, "Bader": 0.8}, "atoms_Å": "Al 0.000 0.000 0.000; C -0.193 -1.984 -0.135; H -1.087 -2.210 -0.733; H -0.406 -2.386 0.866; C 1.033 -2.681 -0.734; H 1.249 -2.323 -1.745; H 0.911 -3.765 -0.803; H 1.933 -2.502 -0.138"}}, {"species": "CH3CH2CH2CH3", "spin_in_ωB97M-V": "singlet", "in_PBE0-D3(BJ)": {"bond_lengths_Å": {"C–H": [1.09, 1.1], "C–C": [1.52]}, "atoms_Å": "C 0.000 0.000 0.000; H -0.063 -0.921 0.585; H -0.986 0.469 0.013; H 0.693 0.669 0.517; C 0.469 -0.283 -1.416; H -0.256 -0.929 -1.923; H 0.494 0.649 -1.991; C 1.840 -0.938 -1.469; H 2.565 -0.292 -0.962; H 1.814 -1.870 -0.895; C 2.308 -1.221 -2.885; H 1.616 -1.890 -3.402; H 3.294 -1.690 -2.898; H 2.372 -0.300 -3.470"}}], "relaxed_again_in_plane_waves": {"method": "From the same search, relaxed in rev-vdW-DF2 with the spin held, and with vibrations by finite differences. Its entropy is harmonic, at 1 bar, with softer modes raised to 50 cm⁻¹.", "species": [{"species": "Al(C2H5)3", "in_rev-vdW-DF2": {"spin": "singlet", "entropy_at_298_K_J_per_mol_K": 457, "wavenumbers_cm⁻¹_(imaginary_as_negative)": "30 36 38 80 81 108 175 187 188 244 305 306 461 497 498 619 632 633 882 882 913 925 936 936 985 997 998 1176 1184 1184 1211 1211 1216 1368 1369 1369 1390 1390 1395 1448 1448 1448 1459 1459 1460 2893 2894 2895 2921 2922 2922 2924 2924 2925 2976 2976 2976 2989 2989 2990"}}, {"species": "Al2(C2H5)6", "in_rev-vdW-DF2": {"spin": "singlet", "entropy_at_298_K_J_per_mol_K": 685, "wavenumbers_cm⁻¹_(imaginary_as_negative)": "40 54 60 65 66 78 93 100 104 112 117 135 137 154 154 167 178 198 200 219 231 235 247 260 262 274 282 291 330 371 433 486 533 533 536 559 571 578 626 643 649 661 892 892 896 898 911 916 932 933 938 939 951 955 975 977 980 984 989 990 1181 1182 1185 1186 1200 1200 1208 1208 1216 1218 1221 1223 1360 1362 1364 1365 1367 1372 1392 1395 1395 1402 1406 1409 1446 1446 1448 1448 1453 1454 1456 1457 1460 1461 1462 1463 2864 2865 2876 2878 2897 2897 2903 2903 2917 2917 2919 2919 2939 2941 2944 2944 2949 2950 2967 2967 2969 2969 2977 2978 2982 2982 3004 3004 3024 3025"}}]}, "run_times": ["search over shapes, conformers and spins, with the learned potential OrbMol-v2, 9 runs (4 to 22 atoms): 13 to 205 s each on 4 vCPUs (AMD EPYC, Intel Xeon).", "rev-vdW-DF2 relaxations and vibrations in plane waves, in the DFT code (22 atoms): 2,226 s on 8 vCPUs (AMD EPYC).", "single points in four functionals in plane waves, in the DFT code, 10 runs (4 to 22 atoms): 59 to 230 s each on 8 vCPUs (AMD EPYC).", "search over shapes, conformers and spins, with the learned potential OrbMol-v2 (44 atoms): 696 s on 16 vCPUs (Intel Xeon).", "rev-vdW-DF2 relaxations and vibrations in plane waves, in the DFT code (44 atoms): 3,332 s on 16 vCPUs (AMD EPYC).", "single points in four functionals in plane waves, in the DFT code, 3 runs (22 to 44 atoms): 81 to 125 s each on 16 vCPUs (AMD EPYC).", "PBE0-D3(BJ) relaxations and vibrations, in the DFT code, 2 runs (18 to 22 atoms): 106 to 140 s each on 8 vCPUs (AMD EPYC).", "single points in four functionals, with PBE0's charges and bond orders, in the DFT code, 3 runs (18 to 22 atoms): 33 to 56 s each on 8 vCPUs (AMD EPYC).", "survey of the ways to fall apart, with the learned potential OrbMol-v2 (22 atoms): 42 s on 4 vCPUs (Intel Xeon).", "CCSD(T) in a triple-zeta basis, and MP2 in a quadruple-zeta one, in the DFT code, 6 runs (14 to 22 atoms): 16 to 420 s each on 16 vCPUs (AMD EPYC).", "PBE0-D3(BJ) relaxations and vibrations, in the DFT code (44 atoms): 500 s on 16 vCPUs (AMD EPYC).", "single points in four functionals, with PBE0's charges and bond orders, in the DFT code (44 atoms): 224 s on 16 vCPUs (AMD EPYC).", "CCSD(T) in a triple-zeta basis, and MP2 in a quadruple-zeta one, in the DFT code (44 atoms): 97 s on one H200.", "PBE0-D3(BJ) relaxations and vibrations, in the DFT code, 7 runs (4 to 16 atoms): 8 to 105 s each on 4 vCPUs (AMD EPYC).", "single points in four functionals, with PBE0's charges and bond orders, in the DFT code, 7 runs (4 to 16 atoms): 8 to 57 s each on 4 vCPUs (AMD EPYC).", "CCSD(T) in a triple-zeta basis, and MP2 in a quadruple-zeta one, in the DFT code, 3 runs (4 to 7 atoms): 4 to 9 s each on 4 vCPUs (AMD EPYC).", "search for a saddle point, with the learned potential OrbMol-v2, 4 runs (22 atoms): 257 to 686 s each on 4 vCPUs (AMD EPYC, Intel Xeon).", "PBE0-D3(BJ) saddle search and vibrations, in the DFT code (22 atoms): 44 s on 8 vCPUs (AMD EPYC).", "single points in four functionals in plane waves, in the DFT code, in which at least one calculation stopped for want of memory (22 atoms): 69 s on 8 vCPUs (AMD EPYC).", "CCSD(T) in a triple-zeta basis, and MP2 in a quadruple-zeta one, in the DFT code (8 atoms): 8 s on 8 vCPUs (AMD EPYC)."]}